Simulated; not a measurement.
{"formula": "ZnTe", "space_group": "F-43m", "property": "barrier to an ion's migration", "of": {"ion": "Zn", "charge": 2, "mechanism": "vacancy", "path": "the easiest"}, "method": {"name": "r²SCAN+rVV10 in a supercell, on paths from nudged elastic bands in the learned potential PET-MAD", "program": "The DFT code, with UPET 0.3.1 and ASE 3.30 for the paths", "known_error": "For doubly charged ions in crystals without moments we have compared only four barriers with measurements, which plain r²SCAN missed by 0.1 to 0.3 eV, three of them too low."}, "notes": ["The barrier is the least energy, above the lowest form of one isolated vacancy, at which the hops that were found join into an endless path. The energy to make the vacancy, its binding to other defects, and zero-point motion are left out.", "The supercell has 54 atoms and repeats every 12.9 Å, with the crystal's lattice held. The vacancy is made by removing Zn²⁺, against a uniform background charge, so no polaron goes with it.", "The potential's own values and the size corrections come from structures that the learned potential PET-MAD relaxed and DFT didn't. The potential was trained on r²SCAN, and has no notion of charge.", "Each energy has its own size correction, for the strain between the defect and its periodic copies, which the potential finds in a cell of 324 atoms. By a sum over point charges, the charge's interaction with its copies makes the barrier too high by about 0.7 eV divided by the static permittivity, which wasn't calculated.", "The search follows a limited number of forms and hops, and can miss a lower path.", "Fixed settings of the search for hops, unless a run says otherwise: BFGS relaxes the defect's forms to 0.015 eV/Å or for 150 steps, whichever comes first. A band starts with 5 to 9 images between its ends, and has springs of 1 eV/Å² and the improved tangent. FIRE moves it to 0.3 eV/Å or for 25 steps, and then, with its top image climbing and looser limits for the others, to 0.04 eV/Å or for 80 steps. A band that passes a resting place is split there. A top image that hasn't settled is then moved on its own, by BFGS. A hop is given up if its ends relax to other places, if over 0.12 eV/Å is left on its top image, or if an atom jumps over 2.2 Å between images. In a larger cell BFGS relaxes each form and saddle to 0.01 eV/Å or for 110 steps, with a saddle kept from moving along its band. Any band still running 120 minutes into the search is stopped, and so is any relaxation at 180 minutes.", "Fixed settings of DFT's correction of a hop: it takes up to 10 quasi-Newton steps, which start from the potential's force constants and move no atom over 0.2 Å. They end once the next is predicted to change the energy by under 0.02 eV, or 0.06 after the last that is allowed, and that change is added. A saddle whose first forces reach 0.15 eV/Å (rms) is also tested by a step off it.", "The values leave out spin–orbit coupling.", "The remaining notes are on the crystal's structure and ground state.", "The gap in r²SCAN+rVV10 is typically 20 to 30% too narrow, by our tests.", "With spin–orbit coupling a gap in r²SCAN+rVV10 is usually too narrow, so it needn't be nearer the real one than the gap without."], "values": {"barrier_eV": 1.31, "path_crosses_the_crystal": "in all three directions", "hops_calculated_in_DFT": [{"between": "two Zn sites", "length_Å": 4.3, "direction": "along ⟨110⟩", "saddle_above_the_lowest_form_eV": 1.31}], "neighbours_of_the_moving_ion": {"at_the_limiting_saddle": "3 Te at 2.53 to 2.94 Å, 2 more Te at 2.97 Å and 2 Zn at 3.37 Å", "nearest_other_atom_there": "Te at 3.96 Å", "nearest_Te_there_had_they_not_moved": "2.19 to 3.15 Å", "nearest_Te_when_it_is_on_its_lattice_site": "4 at 2.63 Å"}, "size_correction_in_the_barrier_eV": 0.02, "by_the_learned_potential_alone": {"barrier_eV": 1.34, "energies_along_the_limiting_hop_without_size_correction_eV": [0.0, 0.14, 0.49, 0.84, 1.17, 1.32, 1.2, 0.86, 0.47, 0.14, 0.0], "limiting_hop_bows_by_Å": 0.8}}, "structure": {"cell": {"a": 6.082}, "sites": [["Zn", "4a", 0, 0, 0], ["Te", "4c", 0.25, 0.25, 0.25]], "relaxed_in": "r²SCAN+rVV10", "starting_structure": "a measured one from the Crystallography Open Database"}, "ground_state": {"method": "r²SCAN+rVV10", "program": "dft", "energy_above_hull_meV_per_atom": 0, "magnetic_order": "none"}, "notes_on_the_results": {"notes": ["On the potential's vacancy and saddle, r²SCAN+rVV10 found forces of 0.11 eV/Å (rms). Relaxing them in r²SCAN+rVV10 moved atoms by up to 0.08 Å. That took 1 step for the vacancy and 1 step for the saddle.", "In the supercell the potential has 1.32 eV for the saddle that limits its own easiest path, and on the same structures, with no atom moved, a second potential, PET-OMat, has 1.12 eV."]}, "run_times": {"this_property": ["The learned potential PET-MAD, relaxations and nudged elastic bands for a vacancy's hops (53 atoms, at least 2 paths, minima and saddles relaxed again with 323 atoms): 82 s on 16 vCPUs (AMD EPYC).", "The learned potential PET-MAD, finite-difference Hessian to precondition DFT's steps, 2 runs (53 atoms): 36 to 37 s each on 4 vCPUs (Intel Xeon).", "r²SCAN+rVV10 single point, 4 runs (53 atoms, 1 k-point, charged cell): 5.9 to 9.3 min each on 4 vCPUs (Intel Xeon), summing to 30 min.", "Together these used 2.4 vCPU-hours."]}}